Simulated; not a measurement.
{"title": "Diffusion of O through CoSi₂, as an interstitial", "series": ["Light impurities in CoSi₂, between the sites", "O in silicides, between the sites"], "method": "Plane-wave PAW DFT in VASP 6.6.1, in a neutral periodic cell of the ideal crystal, of fixed size, with no spin–orbit coupling. The supercells have no spin, though PBEsol tested the guest's main structures for a moment. The learned potentials PET-MAD-S 1.6 and PET-OMAD-S 1.0 proposed structures and shaped the optimiser's steps, and give none of the values. r²SCAN relaxed them with quicker settings: a coarse 2×2×2 k-mesh, a smearing of 0.2 eV, a cutoff of 400 eV, and softer PAW datasets, some with fewer semicore shells. Those also gave the guest's force constants, by central differences with the host held still. Its final energies are single points at 500 eV, with the recommended or harder datasets, on a 4×4×4 mesh in the coarse mesh's density (Harris's energy), extrapolated from a smearing of 0.1 eV to none. For those each structure was given any symmetry that it had within 0.1 Å, and stretched to those datasets' lattice, which was relaxed at 800 eV. r²SCAN+rVV10, PBEsol and RPBE gave single points at those structures on the coarse mesh, stretched to each one's own lattice (for r²SCAN+rVV10 only to first order, by the pressure), and take r²SCAN's correction for the mesh and its force constants. Each relaxed its own gases and elements.", "search": "Between them the potentials found 17 forms and tried 142 paths. r²SCAN's runs on those that could matter numbered 43 for single points, 7 for relaxations and 5 for searches for saddles. Each new saddle that converged was followed down to its ends. Twenty random cases were searched again, harder and from another seed but with the same potentials. They gave no path that was over 0.02 eV (1%) lower. The guest may push out a host atom that stays near, but the crystal has no other defect. In a real film, grain boundaries are often much faster than the lattice.", "definitions": "A migration barrier is the highest saddle of the lowest path found on which the guest can travel without end in those directions, over its lowest form. Directions are on the conventional cell's three axes. The diffusivity is a lone interstitial's, from harmonic transition-state theory for each hop found, summed over the crystal's network of them. It counts only the guest's own vibrations, and leaves out the host's, tunnelling, recrossing, expansion, melting and changes of phase. The theory fails where a barrier is under a few kT, and an error of 0.1 eV is 0.75 decades at 400 °C. The activation energy and D₀ are those of the tangent to ln D against 1/kT. The permeability is the interstitials' steady flux times a film's thickness, with 1 bar of each named gas on one side and no guest on the other. It assumes a dilute solution, surfaces in equilibrium with the gases, and that no compound of the guest forms, so under a reactive gas it's only a coefficient, to be scaled down to the guest's real activity. A relaxation volume is the defect's swelling of the crystal at a fixed shape: the rise in the cell's pressure times its volume, over the bulk modulus for an even scaling of the perfect crystal. A free crystal's can differ much where the crystal is anisotropic or its atoms shift under pressure, and a small one even in sign. The strain energy is roughly what the even swelling would release, and hasn't been taken off.", "known_errors": "The main method was set against measurements of B, C, N or O in compounds: 1 of its activation energies was off by 8% (0.17 eV too high). That had too few cases for a verdict. Any other quantity here is unchecked. In tests, a still finer mesh moved barriers by up to 0.04 eV (3%) in eight cases, harder datasets at 600 eV by up to 0.01 eV (1%) in six, and a self-consistent density by as much in five. The fine mesh's own correction can be 0.2 eV (about 10%), so the path that the coarse one chose may not be quite the lowest. The cell's size wasn't tested. Relaxation volumes come from the coarse mesh, and were up to 12% off for five interstitials, and probably about 20% for copper's vacancy, though one doubtful test gave 50%. A hop that seemed to lie well under the highest had only one single point, which can miss its top.", "doubts": ["Some of these results are doubtful; see the notes after them."], "host": {"name": "CoSi₂", "structure": "fluorite", "space_group": "Fm-3m (225)", "r²SCAN lattice constants, Å": [5.314, 5.314, 5.314], "r²SCAN bulk modulus, under a uniform stretch with no relaxation, GPa": 198, "supercell": "192 sites, about 15 Å or more from their images", "formation energy, eV per atom": {"r²SCAN": -0.42, "r²SCAN+rVV10": -0.43, "PBEsol": -0.58, "RPBE": -0.42}, "r²SCAN mean Bader charges, e": {"Co": -1.23, "Si": 0.62}}, "traps": "In r²SCAN, the Co vacancy binds this guest by 1.23 eV. In r²SCAN, the Si vacancy binds this guest by 0.42 eV. Such traps lower the effective diffusivity, but not the steady permeation by interstitials.", "values": {"migration barrier in all three dimensions, eV": {"static": {"r²SCAN": 1.14, "r²SCAN+rVV10": 1.18, "PBEsol": 0.98, "RPBE": 0.95}, "with zero-point energies": {"r²SCAN": 1.15, "r²SCAN+rVV10": 1.18, "PBEsol": 0.97, "RPBE": 0.94}}, "agreement": "r²SCAN, r²SCAN+rVV10, PBEsol and RPBE put the lowest static barrier from 0.95 to 1.18 eV, a spread of 20% of r²SCAN's value.", "diffusivity": {"log₁₀ D, with D in m²/s": {"100 °C": {"r²SCAN": -23.0, "r²SCAN+rVV10": -23.2, "PBEsol": -20.5, "RPBE": -20.1}, "400 °C": {"r²SCAN": -15.9, "r²SCAN+rVV10": -16.0, "PBEsol": -14.7, "RPBE": -14.3}, "800 °C": {"r²SCAN": -12.6, "r²SCAN+rVV10": -12.7, "PBEsol": -11.9, "RPBE": -11.6}}, "activation energy at 400 °C, eV": {"r²SCAN": 1.18, "r²SCAN+rVV10": 1.2, "PBEsol": 0.98, "RPBE": 0.96}, "log₁₀ D₀ at 400 °C, with D₀ in m²/s": {"r²SCAN": -7.1, "r²SCAN+rVV10": -7.1, "PBEsol": -7.3, "RPBE": -7.1}}, "log₁₀ of the permeability, in atoms m⁻¹ s⁻¹": {"under O₂": {"100 °C": {"r²SCAN": 16.0, "r²SCAN+rVV10": 17.2, "PBEsol": 18.1, "RPBE": 12.8}, "400 °C": {"r²SCAN": 17.1, "r²SCAN+rVV10": 17.7, "PBEsol": 18.2, "RPBE": 15.3}, "800 °C": {"r²SCAN": 17.7, "r²SCAN+rVV10": 18.1, "PBEsol": 18.3, "RPBE": 16.5}}, "under H₂O and H₂": {"100 °C": {"r²SCAN": -12.2, "r²SCAN+rVV10": -11.1, "PBEsol": -12.2, "RPBE": -14.0}, "400 °C": {"r²SCAN": 2.5, "r²SCAN+rVV10": 3.2, "PBEsol": 2.5, "RPBE": 1.6}, "800 °C": {"r²SCAN": 9.6, "r²SCAN+rVV10": 10.0, "PBEsol": 9.5, "RPBE": 9.0}}}}, "the lowest form, in r²SCAN": {"form": "The guest lies 0.97 Å from the nearest site, which is one of Co. Site with no atom of its own within 0.7 Å: Co (1.0 Å from the guest). An atom of Co (3.3 Å from the guest) lies off the sites, or shares one.", "guest's nearest atoms' distances, Å": {"Si": [1.73, 1.73]}, "guest's Bader charge, e": -1.64, "guest's Bader volume, Å³": 12.4, "quanta of the guest's vibrations, meV": [29, 57, 67], "relaxation volume, Å³": 8.7, "strain energy of the fixed cell, eV": 0.02, "atoms around the guest (x y z from it, Å)": "Si 0.81 -1.36 -0.69; Si 0.81 1.36 -0.69; Si -2.06 -1.45 -0.72; Si -2.06 1.45 -0.72; Si 0.87 -1.47 2.19; Si 0.87 1.47 2.19; Co 2.13 0.00 -1.99; Si -2.03 -1.43 2.13; Si -2.03 1.43 2.13; Co -0.60 0.00 3.23; Co -0.61 -2.64 -1.89; Co -0.61 2.64 -1.89; Co 2.01 -2.62 0.74; Co 2.01 2.62 0.74"}, "the highest saddle for travel in all three dimensions, in r²SCAN": {"on a hop in which": "an atom of Co moves 1.46 Å and the guest moves 1.03 Å", "form": "The guest lies 1.12 Å from the nearest site, which is one of Co. Site with no atom of its own within 0.7 Å: Co (1.1 Å from the guest). An atom of Co (1.9 Å from the guest) lies off the sites, or shares one.", "guest's nearest atoms' distances, Å": {"Si": [1.72, 1.72], "Co": [1.91]}, "guest's Bader charge, e": -1.58, "guest's Bader volume, Å³": 10.9, "quanta of the guest's vibrations, meV": [32, 75, 78], "relaxation volume, Å³": 13.3, "strain energy of the fixed cell, eV": 0.05, "atoms around the guest (x y z from it, Å)": "Si -0.63 -1.42 0.74; Si -0.63 1.42 0.74; Co 0.86 0.00 -1.71; Si -0.69 1.57 -2.18; Si -0.69 -1.57 -2.18; Si 2.32 1.44 0.62; Si 2.32 -1.44 0.62; Co -1.91 0.00 2.06; Co -1.83 2.68 -0.69; Co -1.83 -2.68 -0.69; Co 0.87 2.62 1.88; Co 0.87 -2.62 1.88; Si 2.38 -1.56 -2.02; Si 2.38 1.56 -2.02; Si -3.17 -1.33 0.64; Si -3.17 1.33 0.64"}, "path": {"about": "These hops can be repeated without end, with any steps between forms that differ by under 0.35 Å, which are taken to have no barrier and aren't listed. Energies here are r²SCAN's with the quicker settings, which can be 0.1 eV or more off, over form A, which is the lowest. A form with no energy wasn't fully relaxed in DFT, and its shape may be a learned potential's.", "forms": {"A": {"energy, eV": 0.0, "form": "The guest lies 0.97 Å from the nearest site, which is one of Co. Site with no atom of its own within 0.7 Å: Co (1.0 Å from the guest). An atom of Co (3.3 Å from the guest) lies off the sites, or shares one.", "guest's nearest atoms' distances, Å": {"Si": [1.73, 1.73]}}, "B": {"energy, eV": 0.96, "form": "The guest lies 0.86 Å from the nearest site, which is one of Co. Site with no atom of its own within 0.7 Å: Co (0.9 Å from the guest). An atom of Co (2.1 Å from the guest) lies off the sites, or shares one.", "guest's nearest atoms' distances, Å": {"Si": [1.76, 1.77], "Co": [2.14]}}, "C": {"energy, eV": 0.03, "form": "The guest lies 1.33 Å from the nearest site, which is one of Si.", "guest's nearest atoms' distances, Å": {"Si": [1.65, 1.65], "Co": [1.98, 1.98]}}}, "hops": [{"from": "A", "to": "B", "top, eV": null, "note": "No saddle was shown to join these forms. The path is a learned potential's or a straight one, which DFT checked only by single points."}, {"from": "B", "to": "C", "in which": "an atom of Co moves 1.46 Å and the guest moves 1.03 Å", "top, eV": 1.13}, {"from": "C", "to": "B", "in which": "an atom of Co moves 1.46 Å and the guest moves 1.03 Å", "top, eV": 1.13}, {"from": "B", "to": "A", "top, eV": null, "note": "No saddle was shown to join these forms. The path is a learned potential's or a straight one, which DFT checked only by single points."}, {"from": "A", "to": "A", "top, eV": null, "note": "No saddle was shown to join these forms. The path is a learned potential's or a straight one, which DFT checked only by single points."}]}, "notes_on_the_results": {"doubts": ["In the lowest interstitial at least one of the host's atoms has left its own site, which may take a high barrier. The values assume that such an atom stays near, though it may go off altogether and leave the guest with a vacancy.", "At a limiting saddle it's mostly the host's atoms that move, so its prefactor assumes a quantum of 20 meV for them.", "The barrier rests on a hop that DFT checked only by single points, as no descent from a saddle confirmed it. Without that hop the quicker settings give 1.22 eV, in place of 1.13."]}, "run_times": ["a perfect crystal, relaxed in r²SCAN in VASP, 4 runs (2 to 3 atoms): 62 to 189 s each on 32 vCPUs (AMD EPYC, Intel Xeon).", "a perfect crystal, relaxed in PBEsol in VASP, 3 runs (2 to 3 atoms): 34 to 140 s each on 32 vCPUs (AMD EPYC).", "a perfect crystal, relaxed in RPBE in VASP, 3 runs (2 to 3 atoms): 33 to 172 s each on 32 vCPUs (AMD EPYC, Intel Xeon).", "a perfect crystal, relaxed in r²SCAN+rVV10 in VASP, 3 runs (2 to 3 atoms): 77 to 237 s each on 32 vCPUs (AMD EPYC, Intel Xeon).", "a reference gas, relaxed in r²SCAN in VASP, with its vibrations, 3 runs (2 to 3 atoms): 197 to 478 s each on 16 vCPUs (AMD EPYC).", "a reference gas, relaxed in PBEsol in VASP, with its vibrations, 3 runs (2 to 3 atoms): 195 to 297 s each on 16 vCPUs (AMD EPYC, Intel Xeon).", "a reference gas, relaxed in RPBE in VASP, with its vibrations, 3 runs (2 to 3 atoms): 90 to 297 s each on 16 vCPUs (AMD EPYC, Intel Xeon).", "a reference gas, relaxed in r²SCAN+rVV10 in VASP, with its vibrations, 3 runs (2 to 3 atoms): 550 to 1,077 s each on 16 vCPUs (AMD EPYC).", "single points in r²SCAN and r²SCAN+rVV10 in VASP, with Bader charges by critic2, and r²SCAN's levels on the fine mesh, 8 runs (192 to 193 atoms): 6,581 to 17,593 s each on 32 vCPUs (AMD EPYC, Intel Xeon).", "a PBEsol single point in VASP, on the coarse mesh, 8 runs (192 to 193 atoms): 1,694 to 2,637 s each on 16 vCPUs (AMD EPYC, Intel Xeon).", "a RPBE single point in VASP, on the coarse mesh, 8 runs (192 to 193 atoms): 2,074 to 6,365 s each on 16 vCPUs (AMD EPYC, Intel Xeon).", "a search with a learned potential, with no result as it ran out of memory: 87 s on 8 vCPUs (AMD EPYC).", "a search for forms and paths with the learned potential PET-MAD-S 1.6, which only proposes structures (193 atoms): 3,211 s on 32 vCPUs (AMD EPYC).", "a search for forms and paths with the learned potential PET-OMAD-S 1.0, which only proposes structures (193 atoms): 1,958 s on 8 vCPUs (AMD EPYC).", "the choice of the next runs, with any further paths from the learned potential PET-MAD-S 1.6, 11 runs: 3 to 764 s each on 4 vCPUs (AMD EPYC, Intel Xeon).", "a r²SCAN single point in VASP, to screen a proposed structure, 43 runs (193 atoms): 1,846 to 9,854 s each on 16 vCPUs (AMD EPYC, Intel Xeon).", "a r²SCAN relaxation in VASP, with the guest's force constants, 7 runs (193 atoms): 6,818 to 13,910 s each on 32 vCPUs (AMD EPYC, Intel Xeon).", "a r²SCAN search for a saddle in VASP, with the guest's force constants and a descent to its ends, 5 runs (193 atoms): 6,376 to 28,923 s each on 32 vCPUs (AMD EPYC, Intel Xeon).", "PBEsol single points in VASP, with and without spin, 2 runs (193 atoms): 5,568 to 5,662 s each on 16 vCPUs (AMD EPYC, Intel Xeon)."]}